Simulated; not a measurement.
{"formula": "Ca2Ni5Si4", "space_group": "Fmmm", "property": "electric field gradients and quadrupole couplings", "method": {"name": "r²SCAN", "program": "our DFT code", "known_error": "In our tests on 74 crystals, 83 quadrupole couplings of various elements lay typically 10% from the measured ones, and within 25% four times in five, though small ones can be far off."}, "notes": ["The gradients are for atoms at rest. Vzz is the tensor's principal value of largest size. A coupling is the size of eQVzz/h, for the isotope's tabulated quadrupole moment Q (Stone, IAEA, INDC(NDS)-0833, 2021). A site's number counts its element's sites in the structure's order."], "caution": "Some of these results are doubtful; see the notes after them.", "structure": {"cell": {"a": 5.244, "b": 9.316, "c": 13.444}, "sites": [["Ca", "8i", 0, 0, 0.3638], ["Ni", "4a", 0, 0, 0], ["Ni", "8e", 0.25, 0.25, 0], ["Ni", "8f", 0.25, 0.25, 0.25], ["Si", "16m", 0, 0.1591, 0.1277]], "relaxed_in": "r²SCAN", "starting_structure": "a calculated one from the Alexandria database"}, "values": {"sites": {"Ca": {"Vzz_1e21_V_per_m2": 1.64, "asymmetry": 0.56, "Vzz_axis": "along c", "isotope": "43Ca", "quadrupole_coupling_size_MHz": 1.62, "highest_NQR_line_MHz": 0.336}, "Ni1": {"Vzz_1e21_V_per_m2": -1.9, "asymmetry": 0.51, "isotope": "61Ni", "quadrupole_coupling_size_MHz": 7.43, "highest_NQR_line_MHz": 3.87}, "Ni2": {"Vzz_1e21_V_per_m2": -2.87, "asymmetry": 0.62, "isotope": "61Ni", "quadrupole_coupling_size_MHz": 11.2, "highest_NQR_line_MHz": 5.97}, "Ni3": {"Vzz_1e21_V_per_m2": 0.94, "asymmetry": 0.3, "isotope": "61Ni", "quadrupole_coupling_size_MHz": 3.68, "highest_NQR_line_MHz": 1.87}, "Si": {"Vzz_1e21_V_per_m2": -4.51, "asymmetry": 0.65}}}, "ground_state": {"method": "r²SCAN", "program": "our DFT code", "energy_above_hull_meV_per_atom": 63, "magnetic_order": "none"}, "notes_on_the_results": {"notes": ["The gradient at Ni1, Ni2 and Ni3 is less sure than the known error says. In our repeats of gradients over 0.3 × 10²¹ V/m² that passed our other checks, our DFT code's and VASP's sizes differed by over a quarter at 17 of 48 sites of Ni and 12 of 44 of Ir, against 4% of all others.", "At Ni1, Ni2, Ni3 and Si, a coarser mesh of k-points may change the gradient by up to a quarter, or by 0.04 × 10²¹ V/m² where it is small."]}, "run_times": {"this_property": ["Our DFT code, r²SCAN single point with electric field gradients (11 atoms, 1,152 k-points): 10 s on 16 vCPUs (AMD EPYC).", "Our DFT code, r²SCAN single point with electric field gradients (11 atoms, 600 k-points): 44 s on 4 vCPUs (Intel Xeon).", "Together these used 5.6 vCPU-minutes."]}}